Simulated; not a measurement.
{"formula": "MgHgSe2", "space_group": "P3m1", "property": "infrared spectrum", "method": {"name": "r²SCAN+rVV10, from the harmonic vibrations at Γ and the Born charges, with the response to a field in r²SCAN", "program": "dft", "known_error": "In our tests of r²SCAN on 200 measured infrared and Raman lines of 41 crystals, half of the frequencies were within 1.6% and nine in ten within 7%, soft ones worst, but no intensity was compared with a measurement."}, "notes": ["By symmetry, the optical modes are 3A1 + 3E, seen in both Raman and infrared spectra.", "Only a few kinds of bond are examined in naming a mode's motion, so it may also stretch others.", "The lines are at their harmonic, transverse frequencies. Stability away from Γ wasn't calculated. Intensities are areas, averaged over directions and for a mole of the formula as it's written. A relative one has the largest as 100. Brackets give the direction of the field that is absorbed. Only the main shares of the kinetic energy are given.", "The values leave out spin–orbit coupling.", "The remaining notes are on the crystal's structure and ground state.", "Without spin–orbit coupling, a narrow gap in r²SCAN+rVV10 of a compound of Sb, Te, Hg or Tl can be too wide as well as too narrow."], "structure": {"cell": {"a": 4.279, "c": 6.94}, "sites": [["Mg", "1a", 0, 0, 0], ["Hg", "1b", "1/3", "2/3", 0.4892], ["Se", "1a", 0, 0, 0.6283], ["Se", "1b", "1/3", "2/3", 0.106]], "relaxed_in": "r²SCAN+rVV10", "starting_structure": "a calculated one from the Open Quantum Materials Database"}, "values": {"infrared_active_lines": 6, "strongest_line_cm-1": 276, "its_intensity_km_per_mol": 351, "total_intensity_km_per_mol": 974, "highest_polar_longitudinal_frequency_cm-1": 308, "lines": [{"frequency_cm-1": 31, "symmetry": "E (⊥ c)", "relative_intensity": 2, "raman_active": true, "kinetic_energy": "Se 57%, Hg 26%, Mg 17%"}, {"frequency_cm-1": 116, "symmetry": "A1 (∥ c)", "relative_intensity": 17, "raman_active": true, "kinetic_energy": "Se 51%, Hg 44%", "motion": "stretches Hg–Se"}, {"frequency_cm-1": 138, "symmetry": "E (⊥ c)", "relative_intensity": 69, "raman_active": true, "kinetic_energy": "Se 79%, Hg 21%", "motion": "stretches Hg–Se"}, {"frequency_cm-1": 171, "symmetry": "A1 (∥ c)", "relative_intensity": 12, "raman_active": true, "kinetic_energy": "Se 94%", "motion": "stretches Hg–Se"}, {"frequency_cm-1": 271, "symmetry": "A1 (∥ c)", "relative_intensity": 77, "raman_active": true, "kinetic_energy": "Mg 85%", "motion": "stretches Mg–Se"}, {"frequency_cm-1": 276, "symmetry": "E (⊥ c)", "relative_intensity": 100, "raman_active": true, "kinetic_energy": "Mg 76%, Se 24%", "motion": "stretches Mg–Se"}]}, "ground_state": {"method": "r²SCAN+rVV10", "program": "dft", "energy_above_hull_meV_per_atom": 38, "magnetic_order": "none"}, "notes_on_the_results": {"notes": ["The Born charges, as means over directions and each element's atoms, are 1.95 for Mg, 2.66 for Hg and −2.31 for Se. A line's dipole needn't follow from the mean Born charges, since their principal values run from −2.71 to −1.89 for Se."]}, "run_times": {"this_property": ["r²SCAN+rVV10 finite-difference Γ-point phonons with their ground state (4 atoms, 450 k-points): 31 s on 16 vCPUs (AMD EPYC).", "r²SCAN DFPT permittivity and Born charges with their ground state (4 atoms, 450 k-points, further k-points of its own for the field's response): 24 s on 16 vCPUs (AMD EPYC).", "Together these used 15 vCPU-minutes."]}}